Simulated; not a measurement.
{"formula": "TiNiSi", "space_group": "Pnma", "property": "dilute substitutional solute", "of": {"solute": "Sn"}, "method": {"name": "r²SCAN supercell, relaxed in a fixed cell and corrected for its strain", "program": "dft", "known_error": "In pure non-magnetic metals, plain r²SCAN missed 22 measured heats of solution by 0.13 eV on average and up to 0.5, 32 changes of volume by 0.6 Å³ and up to 3.8, with transition metals' the worst, and 18 bindings with a vacancy by 0.07 eV and up to 0.2, and all three heats at saturation were 0.3 to 0.7 eV too high; no compound was checked."}, "notes": ["One atom of Sn took the place of one of Si or Ti or Ni in a supercell of 48 atoms that repeats every 9.3 Å, and the atoms were relaxed in the fixed cell. Each of three unlike sites was calculated."], "caution": "The crystal's structure or ground state is in some doubt; see the notes after the results.", "values": {"replaces": "Si", "heat_of_solution_from_its_element_eV": 0.33, "chemical_potential_of_the_replaced_atom_for_that_heat_from_its_element_eV": -1.8, "heat_of_solution_at_saturation_eV": 1.28, "change_of_volume_Å3_per_solute_atom": 10.4}, "structure": {"cell": {"a": 6.128, "b": 3.642, "c": 6.967}, "sites": [["Ti", "4c", 0.0218, 0.25, 0.1814], ["Ni", "4c", 0.1401, 0.25, 0.5603], ["Si", "4c", 0.2667, 0.25, 0.8787]], "relaxed_in": "r²SCAN", "starting_structure": "a measured one from the Crystallography Open Database"}, "ground_state": {"method": "r²SCAN", "program": "dft", "energy_above_hull_meV_per_atom": 0, "magnetic_order": "none"}, "notes_on_the_results": {"notes": ["Its heat of solution on Si is 0.33 eV, counted from grey Sn (space group Fd-3m). That is for the growth of the host that favours the solute most, with a chemical potential, counted from the element at 0 K, of −1.80 eV for Si, in equilibrium with solid TiNi from the Materials Project. The heat would be 1.98 eV on Ti and 2.41 eV on Ni, in the growth that favours each. So those differences needn't be site preferences. The Sn prefers the site of Si to that of Ni by 2.49 eV where the host is grown poorest in Si, the site of Si to that of Ti by under 0.01 eV where it is poorest in Ti, and the site of Si to that of Ti by 0.11 eV where it is poorest in Ni. At saturation the heat on Si is 1.28 eV, with chemical potentials, counted from the elements at 0 K, of 0.00 eV for Sn and −0.86 eV for Si, in equilibrium with solid TiNiSn from the Materials Project. The higher the heat at saturation, the less dissolves. r²SCAN puts grey tin about 0.1 eV too low beside the metal, which raises a heat that is counted from it.", "With the Sn on Si, relaxing moves the nearest atoms: 4 Ni by 0.14 Å outwards; 5 Ti by 0.10 Å outwards on average. The Sn ends 0.03 Å off the site, and as nearest neighbours has 4 Ni at 2.44 to 2.49 Å and 5 Ti at 2.67 to 2.72 Å. By the cell's stress and the host's bulk modulus, each atom of Sn would swell the crystal by 10.4 Å³, or 80% of a mean atom's volume. For the fixed cell's strain, 0.07 eV has been taken off its energy there. For a large misfit, larger cells changed the heats by up to 0.2 eV in our three tests, and may change them by more. This state has no moments, and no run started with one on the solute.", "On Ti the Sn would change the volume by +5.6 Å³, and has 5 Si at 2.66 to 2.74 Å, 6 Ni at 2.78 to 2.85 Å and 2 Ti at 3.08 Å. On Ni it would change the volume by +12.5 Å³, and has 4 Si at 2.51 to 2.58 Å, 2 Ni at 2.73 Å and 6 Ti at 2.80 to 2.91 Å.", "No site between the atoms was calculated. Each cell was relaxed again after the Sn had been pushed 0.3 Å off its place, so that no symmetry could hold it. That gained no more than 0.02 eV. A lower form may still have been missed. Zero-point motion and the entropy of vibrations are left out.", "The remaining notes are on the crystal's structure and ground state.", "Learned potentials relaxed some other structures of this formula and put them higher, and DFT didn't calculate them, so one may still be lower."]}, "run_times": {"this_property": ["Choice of a supercell: 2 s on 16 vCPUs (Intel Xeon).", "r²SCAN single point (12 atoms, 980 k-points): 22 s on 4 vCPUs (AMD EPYC).", "r²SCAN single point, 8 runs: from 10 s (12 atoms, 980 k-points) to 2.2 min (48 atoms, 245 k-points) on 16 vCPUs (AMD EPYC), summing to 8.5 min.", "r²SCAN relaxation in a fixed cell, 9 runs (48 atoms, 3×3×3 k-mesh): from 22 s to 74 s (both of those: 5 steps) on 16 vCPUs (AMD EPYC), summing to 5.8 min.", "Together these used 3.9 vCPU-hours.", "Its runs, timed or not, include those on the perfect crystal, but not any shared ones behind its elements' energies and its competing phases."]}}